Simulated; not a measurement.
{"formula": "KGeICl2", "space_group": "P2_1/m", "property": "orbital make-up of the electronic states", "method": {"name": "r²SCAN+rVV10, with Löwdin's projections of the states", "program": "our DFT code", "known_error": "In our tests on 61 crystals, our DFT code and VASP agreed within 0.05 eV on a centre and 1 point on a share nine times in ten, but another choice of orbitals often changes a share by 10 to 60% of itself, and typically moves a centre by 0.1 eV, or by 0.3 for an early metal's d and 0.7 for a metal's p."}, "notes": ["Our DFT code projects the states on free atoms' orbitals, made orthogonal by Löwdin's method, and our own script averages over energy, so counts and shares are approximate.", "A shell's centre is the mean energy of the middle 80% of its filled states, over all its element's atoms, and its marks are the means around their 10% and 90% points. Its count includes its share of the bonds, so a formally empty shell has one too.", "Energies are from the valence-band top, and states are counted down to −17 eV. A shell may have gaps between its marks, so its centre is a mean and needn't be a level. Weight in a distant band can pull a mark far out, and the centre too.", "The shares of the highest filled and the lowest empty state are means over any states that are degenerate with them. Those within 0.3 eV can differ, since a flatter band nearby can outweigh that state.", "The rest of the states lies in shells that aren't named, such as most elements' outer s, or in no orbital, as between the atoms. Most metals' empty p shells aren't projected on, so their neighbours' counts and shares take in part of that weight.", "These states are calculated without spin–orbit coupling, which would split I 5p.", "The remaining notes are on the crystal's structure and ground state.", "The gap of a halide in r²SCAN+rVV10 is typically 25 to 35% too narrow, by our tests."], "values": {"filled_shells": {"K 3p": {"electrons_per_atom": 6.0, "centre_eV": -12.83, "lower_mark_eV": -12.9, "upper_mark_eV": -12.8}, "Ge 4s": {"electrons_per_atom": 1.8, "centre_eV": -6.14, "lower_mark_eV": -11.3, "upper_mark_eV": -0.6}, "Ge 4p": {"electrons_per_atom": 1.8, "centre_eV": null, "lower_mark_eV": null, "upper_mark_eV": -0.8}, "I 5p": {"electrons_per_atom": 5.3, "centre_eV": -1.43, "lower_mark_eV": -3.5, "upper_mark_eV": -0.6}, "Cl 3p": {"electrons_per_atom": 5.5, "centre_eV": -2.82, "lower_mark_eV": -4.8, "upper_mark_eV": -1.5}}, "shares_within_0.3_eV_of_the_valence_band_top_percent": {"I 5p": 46, "Ge 4s": 20, "Ge 4p": 19, "Cl 3p": 13, "the rest": 2}, "shares_within_0.3_eV_of_the_conduction_band_bottom_percent": {"Ge 4p": 68, "I 5p": 10, "Cl 3p": 6, "Ge 4s": 2, "the rest": 14}, "shares_of_the_highest_filled_state_percent": {"I 5p": 49, "Ge 4s": 21, "Ge 4p": 18, "Cl 3p": 10, "the rest": 2}, "shares_of_the_lowest_empty_state_percent": {"Ge 4p": 70, "I 5p": 8, "Cl 3p": 6, "Ge 4s": 2, "the rest": 14}}, "structure": {"cell": {"a": 6.094, "b": 6.833, "c": 7.68, "beta": 102.69}, "sites": [["K", "2e", 0.1847, 0.25, 0.3121], ["Ge", "2e", 0.3708, 0.25, 0.8696], ["I", "2e", 0.8243, 0.25, 0.8699], ["Cl", "4f", 0.293, -0.0013, 0.6645]], "relaxed_in": "r²SCAN+rVV10", "starting_structure": "a calculated one, made by putting other elements into a structure from the Materials Project or the Crystallography Open Database and relaxing it with the learned potential PET-OMat"}, "ground_state": {"method": "r²SCAN+rVV10", "program": "our DFT code", "energy_above_hull_meV_per_atom": 15, "magnetic_order": "none"}, "notes_on_the_results": {"notes": ["Part of Ge 4p lies far down, among the s bands, which pull its lower mark down to −14.0 eV, and can pull its centre too, which comes out at −4.12 eV, so neither is given as a value.", "The highest energy at which K 3p holds most of the states is −12.79 eV, and the next band begins 0.80 eV above that."]}, "run_times": {"this_property": ["Our DFT code, r²SCAN+rVV10 single point with density of states (10 atoms, 80 k-points, 640-point k-mesh for the density of states): 42 s on 16 vCPUs (Intel Xeon)."]}}